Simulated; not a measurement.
{"material": "Sr(001) on Mo-ended Mo₃Si(001) (A15 structure)", "family": "metal films on silicides and a germanide", "design": {"metal": "Sr(001)", "substrate": "Mo3Si(001):Mo"}, "interface": "Sr(001) on Mo-ended Mo₃Si(001) (A15 structure)", "metal_structure": "fcc", "model": "A clean film on a clean face, at 0 K. It is strained to a common cell with at least six of its atoms to a layer, and never to a smaller one or a multiple of that, even where the two lattices match, so it usually meets the face at many different sites. The work of adhesion is the work to part them, or twice the metal's surface energy if that is less. The contact angle follows from it by the Young–Dupré equation.", "method": "r²SCAN+rVV10 with PAW at 450 eV, in the DFT code. The learned potential PET-MAD searched for the face's reconstruction and the film's placing, and DFT relaxed the lowest that it found, with the ceramic's lower half held and the film's outer layers rigid. There is no dipole correction. Each material's crystal and surface energy, and an insulator's band edges, were calculated once beforehand, and aren't among this design's timed runs.", "check_against_measurements": {"summary": "No measurement of wetting was found for these crystals, so the values are unchecked. On insulating oxides and halides, the same method's changes were 0.73 J/m² off, against 0.84 for predicting none.", "properties": {}}, "warnings": ["This face's ending names its highest atoms, or an ionic crystal's highest cation, which needn't make up its whole outer plane.", "To fit the cell, the film is strained by over 7% in one direction, far more than a thick film would hold. The work to part is that strained film's, while the metal's surface energy, which sets the contact angle and caps the work of adhesion, is the unstrained one."], "caution": "Some of these results are doubtful; see the notes after them.", "work_of_adhesion_J_per_m2": 0.84, "work_to_part_J_per_m2": 1.69, "work_to_part_before_sides_relax_J_per_m2": 1.92, "work_to_part_by_PET_MAD_J_per_m2": 1.48, "given_back_as_sides_relax_J_per_m2": {"film": 0.18, "ceramic": 0.04}, "contact_angle_degrees": 0, "metal_surface_energy_J_per_m2": 0.42, "ceramic_surface_energy_mean_of_both_faces_J_per_m2": 3.13, "first_layer_above_highest_ceramic_atom_angstrom": 2.05, "first_layer_to_nearest_ceramic_atom": {"Sr–Mo": {"least_angstrom": 3.03, "mean_angstrom": 3.15, "film_atoms": 8, "film_atoms_near_the_least": 8, "near_means_within_angstrom": 0.35}, "Sr–Si": {"least_angstrom": 3.19, "mean_angstrom": 3.58, "film_atoms": 8, "film_atoms_near_the_least": 6, "near_means_within_angstrom": 0.35}}, "in_the_top_angstrom_of_a_cell_of_the_bare_face": "1 Mo and 1 Si", "area_angstrom2": 142.5, "film_principal_strains": [0.0577, -0.0843], "angle_as_laid_between_film_shortest_in_plane_bond_and_face_shortest_repeat_degrees": 26.6, "k_mesh": [3, 2, 1], "crystals": ["Mo₃Si is indexed in Pm-3n, with a = 4.874 Å, as DFT relaxed it. It started from the Crystallography Open Database's entry 1539541, which PET-MAD relaxed first."], "structure_relaxed_by_PET_MAD": {"cell_angstrom": [[9.748, 0.0, 0.0], [0.0, 14.622, 0.0], [0.0, 0.0, 30.985]], "elements": ["Mo", "Mo", "Mo", "Mo", "Mo", "Mo", "Mo", "Mo", "Mo", "Mo", "Mo", "Mo", "Si", "Si", "Si", "Si", "Si", "Si", "Mo", "Mo", "Mo", "Mo", "Mo", "Mo", "Mo", "Mo", "Mo", "Mo", "Mo", "Mo", "Mo", "Mo", "Mo", "Mo", "Mo", "Mo", "Si", "Si", "Si", "Si", "Si", "Si", "Mo", "Mo", "Mo", "Mo", "Mo", "Mo", "Mo", "Mo", "Mo", "Mo", "Mo", "Mo", "Mo", "Mo", "Mo", "Mo", "Mo", "Mo", "Si", "Si", "Si", "Si", "Si", "Si", "Mo", "Mo", "Mo", "Mo", "Mo", "Mo", "Mo", "Mo", "Mo", "Mo", "Mo", "Mo", "Mo", "Mo", "Mo", "Mo", "Mo", "Mo", "Si", "Si", "Si", "Si", "Si", "Si", "Mo", "Mo", "Mo", "Mo", "Mo", "Mo", "Sr", "Sr", "Sr", "Sr", "Sr", "Sr", "Sr", "Sr", "Sr", "Sr", "Sr", "Sr", "Sr", "Sr", "Sr", "Sr", "Sr", "Sr", "Sr", "Sr", "Sr", "Sr", "Sr", "Sr", "Sr", "Sr", "Sr", "Sr", "Sr", "Sr", "Sr", "Sr"], "positions_angstrom": [[1.236, 14.621, 5.65], [1.236, 4.873, 5.65], [1.236, 9.747, 5.65], [6.11, 14.621, 5.65], [6.11, 4.873, 5.65], [6.11, 9.747, 5.65], [3.637, 0.001, 5.65], [3.637, 4.875, 5.65], [3.637, 9.749, 5.65], [8.511, 0.001, 5.65], [8.511, 4.875, 5.65], [8.511, 9.749, 5.65], [2.436, 2.437, 5.5], [2.436, 7.311, 5.5], [2.436, 12.185, 5.5], [7.31, 2.437, 5.5], [7.31, 7.311, 5.5], [7.31, 12.185, 5.5], [9.748, 2.437, 6.526], [9.748, 7.311, 6.526], [9.748, 12.185, 6.526], [4.874, 2.437, 6.526], [4.874, 7.311, 6.526], [4.874, 12.185, 6.526], [2.437, 3.648, 7.917], [2.437, 8.522, 7.917], [2.437, 13.396, 7.917], [7.311, 3.648, 7.917], [7.311, 8.522, 7.917], [7.311, 13.396, 7.917], [2.437, 1.226, 7.917], [2.437, 6.1, 7.917], [2.437, 10.974, 7.917], [7.311, 1.226, 7.917], [7.311, 6.1, 7.917], [7.311, 10.974, 7.917], [9.748, -0.0, 7.918], [9.748, 4.874, 7.918], [9.748, 9.748, 7.918], [4.874, -0.0, 7.918], [4.874, 4.874, 7.918], [4.874, 9.748, 7.918], [0.0, 2.437, 9.074], [0.0, 7.311, 9.074], [0.0, 12.185, 9.074], [4.874, 2.437, 9.074], [4.874, 7.311, 9.074], [4.874, 12.185, 9.074], [1.221, -0.001, 10.326], [1.211, 4.871, 10.327], [1.22, 9.748, 10.369], [6.099, -0.005, 10.354], [6.088, 4.874, 10.345], [6.094, 9.753, 10.354], [3.661, 0.002, 10.327], [3.651, 4.874, 10.328], [3.653, 9.747, 10.367], [8.533, -0.002, 10.345], [8.522, 4.877, 10.353], [8.527, 9.742, 10.354], [2.437, 2.439, 10.344], [2.434, 7.329, 10.35], [2.441, 12.17, 10.348], [7.311, 2.439, 10.35], [7.306, 7.312, 10.37], [7.318, 12.188, 10.371], [9.744, 2.422, 11.569], [9.736, 7.287, 11.572], [9.753, 12.173, 11.569], [4.879, 2.448, 11.568], [4.872, 7.319, 11.569], [4.888, 12.207, 11.572], [2.448, 3.664, 12.711], [2.448, 8.53, 12.812], [2.464, 13.418, 12.656], [7.266, 3.657, 12.729], [7.297, 8.535, 12.782], [7.312, 13.419, 12.779], [2.423, 1.205, 12.712], [2.408, 6.073, 12.661], [2.431, 10.961, 12.815], [7.355, 1.209, 12.731], [7.309, 6.07, 12.779], [7.325, 10.953, 12.787], [9.764, -0.059, 12.876], [9.749, 4.808, 12.881], [9.738, 9.698, 12.838], [4.87, 0.07, 12.888], [4.856, 4.934, 12.878], [4.884, 9.798, 12.834], [0.132, 2.34, 13.879], [-0.068, 7.198, 13.889], [0.118, 12.103, 13.886], [4.746, 2.533, 13.879], [4.763, 7.388, 13.886], [4.956, 12.295, 13.887], [10.525, 9.26, 15.944], [6.941, 7.517, 16.167], [12.56, 5.271, 15.778], [11.838, 14.196, 15.774], [7.717, 12.008, 16.178], [13.896, 10.235, 15.942], [8.43, 18.75, 15.859], [15.928, 15.383, 15.871], [13.453, 7.908, 19.325], [9.777, 6.167, 19.291], [6.079, 4.277, 19.312], [14.664, 13.297, 19.298], [10.976, 11.598, 19.322], [7.353, 9.735, 19.554], [12.231, 17.036, 19.144], [8.598, 15.226, 19.298], [10.392, 8.828, 22.452], [6.736, 7.0, 22.452], [12.829, 5.172, 22.452], [11.61, 14.311, 22.452], [7.955, 12.484, 22.452], [14.047, 10.656, 22.452], [9.173, 17.967, 22.452], [15.266, 16.139, 22.452], [13.438, 7.914, 25.485], [9.782, 6.086, 25.485], [6.127, 4.259, 25.485], [14.656, 13.398, 25.485], [11.001, 11.57, 25.485], [7.345, 9.742, 25.485], [12.22, 17.053, 25.485], [8.564, 15.225, 25.485]]}, "structure_relaxed_by_DFT": {"cell_angstrom": [[9.748, 0.0, 0.0], [0.0, 14.622, 0.0], [0.0, 0.0, 30.985]], "elements": ["Mo", "Mo", "Mo", "Mo", "Mo", "Mo", "Mo", "Mo", "Mo", "Mo", "Mo", "Mo", "Si", "Si", "Si", "Si", "Si", "Si", "Mo", "Mo", "Mo", "Mo", "Mo", "Mo", "Mo", "Mo", "Mo", "Mo", "Mo", "Mo", "Mo", "Mo", "Mo", "Mo", "Mo", "Mo", "Si", "Si", "Si", "Si", "Si", "Si", "Mo", "Mo", "Mo", "Mo", "Mo", "Mo", "Mo", "Mo", "Mo", "Mo", "Mo", "Mo", "Mo", "Mo", "Mo", "Mo", "Mo", "Mo", "Si", "Si", "Si", "Si", "Si", "Si", "Mo", "Mo", "Mo", "Mo", "Mo", "Mo", "Mo", "Mo", "Mo", "Mo", "Mo", "Mo", "Mo", "Mo", "Mo", "Mo", "Mo", "Mo", "Si", "Si", "Si", "Si", "Si", "Si", "Mo", "Mo", "Mo", "Mo", "Mo", "Mo", "Sr", "Sr", "Sr", "Sr", "Sr", "Sr", "Sr", "Sr", "Sr", "Sr", "Sr", "Sr", "Sr", "Sr", "Sr", "Sr", "Sr", "Sr", "Sr", "Sr", "Sr", "Sr", "Sr", "Sr", "Sr", "Sr", "Sr", "Sr", "Sr", "Sr", "Sr", "Sr"], "positions_angstrom": [[1.236, 14.621, 5.65], [1.236, 4.873, 5.65], [1.236, 9.747, 5.65], [6.11, 14.621, 5.65], [6.11, 4.873, 5.65], [6.11, 9.747, 5.65], [3.637, 0.001, 5.65], [3.637, 4.875, 5.65], [3.637, 9.749, 5.65], [8.511, 0.001, 5.65], [8.511, 4.875, 5.65], [8.511, 9.749, 5.65], [2.436, 2.437, 5.5], [2.436, 7.311, 5.5], [2.436, 12.185, 5.5], [7.31, 2.437, 5.5], [7.31, 7.311, 5.5], [7.31, 12.185, 5.5], [9.748, 2.437, 6.526], [9.748, 7.311, 6.526], [9.748, 12.185, 6.526], [4.874, 2.437, 6.526], [4.874, 7.311, 6.526], [4.874, 12.185, 6.526], [2.437, 3.648, 7.917], [2.437, 8.522, 7.917], [2.437, 13.396, 7.917], [7.311, 3.648, 7.917], [7.311, 8.522, 7.917], [7.311, 13.396, 7.917], [2.437, 1.226, 7.917], [2.437, 6.1, 7.917], [2.437, 10.974, 7.917], [7.311, 1.226, 7.917], [7.311, 6.1, 7.917], [7.311, 10.974, 7.917], [9.748, -0.0, 7.918], [9.748, 4.874, 7.918], [9.748, 9.748, 7.918], [4.874, -0.0, 7.918], [4.874, 4.874, 7.918], [4.874, 9.748, 7.918], [0.0, 2.437, 9.074], [0.0, 7.311, 9.074], [0.0, 12.185, 9.074], [4.874, 2.437, 9.074], [4.874, 7.311, 9.074], [4.874, 12.185, 9.074], [1.213, -0.006, 10.35], [1.202, 4.867, 10.34], [1.213, 9.744, 10.375], [6.091, 0.002, 10.37], [6.079, 4.883, 10.356], [6.088, 9.752, 10.372], [3.674, 0.007, 10.34], [3.662, 4.879, 10.351], [3.662, 9.752, 10.374], [8.544, -0.009, 10.356], [8.532, 4.873, 10.37], [8.536, 9.744, 10.373], [2.437, 2.437, 10.322], [2.438, 7.318, 10.338], [2.437, 12.177, 10.337], [7.312, 2.437, 10.325], [7.306, 7.313, 10.34], [7.316, 12.183, 10.34], [9.741, 2.421, 11.539], [9.733, 7.288, 11.54], [9.748, 12.17, 11.554], [4.883, 2.453, 11.538], [4.875, 7.325, 11.554], [4.89, 12.208, 11.54], [2.443, 3.66, 12.7], [2.449, 8.534, 12.784], [2.47, 13.411, 12.68], [7.286, 3.665, 12.716], [7.3, 8.537, 12.758], [7.318, 13.428, 12.752], [2.433, 1.214, 12.697], [2.405, 6.085, 12.682], [2.426, 10.962, 12.784], [7.337, 1.21, 12.718], [7.307, 6.068, 12.752], [7.324, 10.96, 12.759], [9.754, -0.051, 12.93], [9.766, 4.794, 12.915], [9.74, 9.695, 12.907], [4.858, 0.078, 12.916], [4.87, 4.926, 12.936], [4.884, 9.802, 12.906], [0.132, 2.342, 13.848], [-0.112, 7.177, 13.835], [0.191, 12.133, 13.863], [4.751, 2.529, 13.848], [4.684, 7.367, 13.864], [4.986, 12.319, 13.835], [10.542, 9.158, 15.943], [6.881, 7.569, 16.127], [12.666, 5.036, 15.784], [11.717, 14.468, 15.78], [7.75, 11.924, 16.129], [13.841, 10.335, 15.946], [8.362, 18.834, 15.802], [16.01, 15.282, 15.808], [13.454, 7.877, 19.209], [9.76, 6.176, 19.19], [6.061, 4.262, 19.217], [14.662, 13.303, 19.196], [10.964, 11.618, 19.205], [7.34, 9.739, 19.496], [12.221, 17.05, 19.167], [8.613, 15.238, 19.201], [10.389, 8.829, 22.392], [6.734, 7.001, 22.392], [12.826, 5.173, 22.392], [11.608, 14.312, 22.392], [7.952, 12.484, 22.392], [14.045, 10.656, 22.392], [9.171, 17.968, 22.392], [15.264, 16.14, 22.392], [13.436, 7.915, 25.425], [9.78, 6.087, 25.425], [6.125, 4.259, 25.425], [14.654, 13.398, 25.425], [10.999, 11.57, 25.425], [7.343, 9.743, 25.425], [12.217, 17.054, 25.425], [8.562, 15.226, 25.425]]}, "work_of_adhesion_is_capped": "The calculated work to part is larger than the metal's own work of cohesion, so the work of adhesion is the latter. The work to part is the interface's, and a margin of under about 0.1 J/m² doesn't settle which would break first.", "notes_on_the_results": {"warnings": ["The first layer's atoms have moved sideways against one another by 0.7 Å in rms, so that layer has turned or rearranged under the rest of the film, and the results are for that structure. In PET-MAD this placing takes 1.48 J/m² to part, against a median of 1.48 for all 16."]}, "run_times": ["search of a film's placings with PET-MAD (128 atoms): 242 s on 16 vCPUs (AMD EPYC).", "r²SCAN+rVV10 relaxation of a slab, 5 runs (32 to 128 atoms): 36 to 462 s each on 16 vCPUs (AMD EPYC)."]}